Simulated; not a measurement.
{"material": "Ruddlesden–Popper Sr₅Ti₄O₁₃, as a (001) film at −3% biaxial strain", "wanted": "its permittivity, soft modes and gap, as a capacitor's dielectric", "series": ["Ruddlesden–Popper Sr₅Ti₄O₁₃, as a (001) film under biaxial strain: the strain changes", "Ruddlesden–Popper Srₙ₊₁TiₙO₃ₙ₊₁, as a (001) film at −3% biaxial strain: n changes"], "method": "Plane-wave PAW DFT in VASP 6.6.1 (a patched build, r10), at 0 K and without spin, in a neutral periodic cell, Sr₁₀Ti₈O₂₆. It has a cutoff of 600 eV, mostly the GW potentials, a correction for Pulay stress, and 16 k-points, moved a quarter of a step off Γ. The learned potential PET-MAD searched for distortions from 33 shaken starts, and PBEsol relaxed its lowest 3 minima and went on from the lowest. Each functional relaxed the atoms and the lattice itself, and went on downhill wherever a vibration at Γ was unstable, alone or with a strain, whose stiffness was taken from the learned potential. So only distortions with this cell's period were tried. The film is a bulk cell with no surfaces, which can stretch and shear out of its plane. Its strain is counted from the stress-free cell's lattice in the same functional, made tetragonal at its own volume, and is positive in tension. Force constants are by central differences: along all 129 directions in PBEsol, and along the soft and polar ones (19 in r²SCAN+rVV10 and 20 in the LDA) in the others, with PBEsol's between the rest. Optical permittivities and Born charges are by perturbation theory, which VASP doesn't have for meta-GGAs. So each permittivity that is labelled r²SCAN+rVV10 has that functional's structure and forces, but PBEsol's optical part and Born charges on that structure. For fields of 1 MV/cm, the atoms are relaxed at fixed strain under the field's forces on their zero-field Born charges, with the symmetry that the field leaves. Gaps are on a finer mesh through Γ. A hybrid's is for the r²SCAN+rVV10 structure, as PBEsol's gap there plus the hybrid's change from it on a coarse mesh. The dielectric-dependent hybrid is PBE0 with its share of exact exchange set to 1 over PBEsol's mean optical permittivity there.", "definitions": "Permittivities are relative and at fixed strain, for one domain with classical ions at 0 K, and have no part from moving walls, hopping defects or carriers. a, b and c are the conventional axes of the ideal Ruddlesden–Popper structure, as this cell deforms them. Where it shears them, values along a, b and c are along the three perpendicular directions that lie nearest to them. A mean is a third of the trace. A numerical range is for every force constant being 0.1 eV/Å² stiffer or softer, and a permittivity is given as over a value where a direction that carries a dipole is too flat to resolve. The permittivity between two fields is the change in electric displacement over the change in field, each applied to the relaxed cell. An axis's soft mode is the lowest transverse vibration that gives at least a tenth of the ions' permittivity along it, or else the one that gives most. Where several give about a tenth, a slight change in the forces can change which that is. Even with no strain, a film's plane can split equal vibrations, and so their share. A negative frequency is an imaginary one. A polar distortion is one that allows a polarisation which the ions on their ideal sites wouldn't, and may be only a dopant's off-centring. Shifts are from the nearest ideal sites, less the anions' mean shift. Their polarisation has no part from the electrons, and includes that of the atoms that move around a dopant or vacancy, which isn't ferroelectricity. Space groups hold within 0.012 Å, and coordinations are Hoppe's effective ones. A cell's framework is the bonds of the cations on Ti's sites, up to 1.3 times each one's mean length. The cell counts as its phase while it keeps most of the ideal framework's bonds, gains few others, and keeps roughly its shape, so it may be tilted, distorted, or rebuilt around a dopant.", "known_errors": ["Against measurements, where the first method is judged by marks that were set beforehand. In these checks alone, a cell with any polar distortion counts as having a 1/ε of 0, since none of the measured crystals is ferroelectric.", "1/ε of titanates and KTaO₃ at room temperature, in r²SCAN+rVV10, PBEsol and the LDA: 5 values are off by a mean 46%, 61% and 32%, or with signs −43%, −61% and −12% (mark 20%). That misses. Scored again afterwards, with each polar cell's own permittivity: 5 values are off by a mean 36%, 42% and 32%, or with signs −33%, −41% and −12%.", "1/ε of rutile, titanates and BaZrO₃ under 50 K, in r²SCAN+rVV10, PBEsol and the LDA: 6 values are off by a mean 32%, 49% and 31%, or with signs −27%, −49% and −2.7% (mark 20%). That misses.", "1/ε between undoped oxides or their axes, in r²SCAN+rVV10, PBEsol and the LDA: 20 changes are off by 23%, 24% and 26% of their mean size (mark 50%); the sign is right in 20, 20 and 20 of 20 (mark 80%). That passes. Scored again afterwards, with each polar cell's own permittivity: 20 changes are off by 24%, 26% and 26% of their mean size; the sign is right in 20, 19 and 20 of 20.", "Whether a crystal, alloy or strained film is ferroelectric when cold, in r²SCAN+rVV10, PBEsol and the LDA: it's right in 17, 15 and 17 of 19 (mark 80%). That passes.", "Anatase's soft mode under strain, with no measurement on strained rutile, in r²SCAN+rVV10, PBEsol and the LDA: 3 changes are off by 113%, 121% and 62% of their mean size (mark 50%); the sign is right in 3, 3 and 3 of 3 (mark 100%). That misses.", "SrTiO₃'s permittivity between ±1 MV/cm at room temperature, from a fit that is probably extrapolated, and which of two directions in rutile a field lowers more, in r²SCAN+rVV10, PBEsol and the LDA: 1 value is off by 39%, 54% and 17%, or with signs 39%, 54% and 17% (mark 30%); the sign is right in 1, 1 and 1 of 1 (mark 100%). That misses.", "Undoped oxides' soft modes at room temperature, in r²SCAN+rVV10, PBEsol and the LDA: 11 values are off by a mean 17%, 27% and 15%, or with signs −14%, −27% and −9% (mark 15%). That misses.", "Lattice constants from rutile to RuO₂, IrO₂ and SnO₂, in r²SCAN+rVV10, PBEsol and the LDA: 6 changes are off by 10%, 17% and 16% of their mean size (mark 20%); the sign is right in 6, 6 and 6 of 6 (mark 100%). That passes.", "Undoped oxides' lattice constants at room temperature, in r²SCAN+rVV10, PBEsol and the LDA: 12 values are off by a mean 0.2%, 0.3% and 1.2%, or with signs −0.2%, −0.3% and −1.2% (mark 0.5%). That passes.", "Undoped oxides' optical permittivity, which for the first method is PBEsol's on its structure, in r²SCAN+rVV10, PBEsol and the LDA: 7 values are off by a mean 15%, 16% and 15%, or with signs 15%, 16% and 15% (mark 10%). That misses.", "Undoped oxides' gaps, mostly optical ones, in HSE06, the dielectric-dependent hybrid, r²SCAN+rVV10, PBEsol and the LDA: 18 values are off by a mean 8%, 6%, 29%, 42% and 40%, or with signs −2.6%, 3.0%, −29%, −42% and −40% (mark 10%); 11 changes are off by 38%, 20%, 38%, 48% and 43% of their mean size (mark 50%); the sign is right in 10, 11, 10, 9 and 10 of 11 (mark 80%). That passes.", "A ferroelectric cell's permittivity is that of one frozen domain. So a dopant or strain that makes it more polar can lower it here, and yet raise it at room temperature, by bringing the Curie point nearer. No such permittivity has a check against measurements.", "A finer k-mesh moved a soft mode's force constant by up to 0.1 eV/Å² in rutile, anatase and SrTiO₃, which is about 3% of a permittivity of 100, and 30% of one of 1,000. Equivalent axes can differ by as much. Four cases were repeated whole on finer meshes, which moved their gaps by under 1%.", "In the first 63 repeats in Quantum ESPRESSO, with other potentials, PBEsol's 1/ε differed by a median 3%. Soft crystals differed more: KTaO₃'s permittivity was about 330 here and 2,500 there, and BaO's 109 and 75.", "The learned potential slightly favours polar forms. Of the first 135 cells that were searched again from another seed, two ended lower, by 1 and 4 meV per formula unit. "], "static_permittivity_normal_to_the_film": {"r²SCAN+rVV10": 103, "PBEsol": 117, "LDA": 82.0}, "static_permittivity_along_a_b_c": {"r²SCAN+rVV10": [68.3, 68.3, 103], "PBEsol": [78.1, 78.1, 117], "LDA": [62.8, 62.8, 82.0]}, "mean_static_permittivity": {"r²SCAN+rVV10": 79.9, "PBEsol": 91.2, "LDA": 69.2}, "optical_permittivity_along_a_b_c": {"PBEsol on the r²SCAN+rVV10 structure": [5.95, 5.95, 5.57], "PBEsol": [5.94, 5.94, 5.58], "LDA": [5.96, 5.96, 5.6]}, "normal to the film": {"static_permittivity's_numerical_range": {"r²SCAN+rVV10": [98.5, 108], "PBEsol": [111, 124], "LDA": [79.2, 85.0]}, "permittivity_between_fields_of_±1_MV_per_cm": {"r²SCAN+rVV10": 95.2, "PBEsol": 105, "LDA": 78.9}, "polarisation_gained_in_each_field_uC_per_cm2": {"r²SCAN+rVV10": [8.34, 8.34], "PBEsol": [9.2, 9.2], "LDA": [6.9, 6.9]}, "energy_stored_in_each_field_J_per_cm3": {"r²SCAN+rVV10": [4.01, 4.01], "PBEsol": [4.36, 4.36], "LDA": [3.38, 3.38]}}, "soft_mode_along_a_b_c_per_cm": {"r²SCAN+rVV10": [148, 148, 102], "PBEsol": [139, 139, 101], "LDA": [168, 168, 111]}, "its_share_of_the_ions'_permittivity": {"r²SCAN+rVV10": [0.1, 0.1, 0.27], "PBEsol": [0.11, 0.11, 0.41], "LDA": [0.12, 0.12, 0.22]}, "the_cell's_lowest_and_highest_optical_vibration_per_cm": {"PBEsol": [65, 865]}, "gap_eV": {"r²SCAN+rVV10": 2.56, "PBEsol": 2.2, "LDA": 2.25, "HSE06": 3.72, "dielectric-dependent hybrid": 3.73}, "dielectric-dependent_hybrid's_share_of_exact_exchange": 0.172, "space_group": {"r²SCAN+rVV10": "Ccce", "PBEsol": "Ccce", "LDA": "Ccce"}, "a_b_c_A": {"r²SCAN+rVV10": [3.776, 3.776, 36.814], "PBEsol": [3.769, 3.769, 36.77], "LDA": [3.732, 3.732, 36.473]}, "angles_deg": {"r²SCAN+rVV10": [90.0, 90.0, 90.0], "PBEsol": [90.0, 90.0, 90.0], "LDA": [90.0, 90.0, 90.0]}, "volume_per_formula_unit_A3": {"r²SCAN+rVV10": 262.45, "PBEsol": 261.2, "LDA": 254.05}, "mean_polar_shift_of_Ti_along_a_b_c_A": {"r²SCAN+rVV10": [0.0, 0.0, 0.0], "PBEsol": [0.0, 0.0, 0.0], "LDA": [0.0, 0.0, 0.0]}, "mean_angle_at_the_anions_that_join_octahedra_deg": {"r²SCAN+rVV10": 168.9, "PBEsol": 167.7, "LDA": 166.8}, "as_a_film": {"normal_along_a_b_c": [0.0, 0.0, 1.0], "mean_stress_in_the_plane_GPa": {"r²SCAN+rVV10": -9.9, "PBEsol": -9.2, "LDA": -9.8}, "energy_over_the_stress-free_cell_meV_per_formula_unit": {"r²SCAN+rVV10": 508.0, "PBEsol": 469.8, "LDA": 488.6}}, "what_explains_them_in_r²SCAN+rVV10": {"by_element": {"Sr": {"mean_bond_A": 2.654, "shortest_bond_A": 2.512, "coordination": 9.9, "largest_shift_A": 0.06, "mean_PBEsol_born_charge_along_a_b_c_e": [2.46, 2.46, 2.67]}, "Ti": {"mean_bond_A": 1.931, "shortest_bond_A": 1.901, "coordination": 5.9, "largest_shift_A": 0.04, "mean_PBEsol_born_charge_along_a_b_c_e": [7.39, 7.39, 5.95]}, "O": {"largest_shift_A": 0.29, "mean_PBEsol_born_charge_along_a_b_c_e": [-3.22, -3.22, -2.86]}}, "framework's_bonds": {"ideal": 48, "lost": 0, "new": 0}, "valence_edge": {"over_the_mean_potential_at_the_oxygen_cores_eV": 122.02, "elements'_shares": {"O": 0.95}}, "conduction_edge": {"over_the_mean_potential_at_the_oxygen_cores_eV": 124.59, "elements'_shares": {"Ti": 0.95}}}, "changes": {"from": "Ruddlesden–Popper Sr₅Ti₄O₁₃, as a (001) film at 0% biaxial strain", "1000 over the static permittivity normal to the film": {"r²SCAN+rVV10": -10.9, "PBEsol": -11.0, "LDA": -10.4, "methods_agree_on_the_sign": "yes"}, "1000 over the mean static permittivity": {"r²SCAN+rVV10": 10.0, "PBEsol": 10.2, "LDA": 9.6, "methods_agree_on_the_sign": "yes"}, "the permittivity between fields of ±1 MV/cm normal to the film": {"r²SCAN+rVV10": 47.0, "PBEsol": 54.1, "LDA": 34.8, "methods_agree_on_the_sign": "yes"}, "the gap, in eV": {"r²SCAN+rVV10": 0.31, "PBEsol": 0.36, "LDA": 0.41, "HSE06": 0.34, "dielectric-dependent hybrid": 0.34, "methods_agree_on_the_sign": "yes"}}, "r²SCAN+rVV10_structure": {"cell_A": [[3.776, 3.776, 0.0], [3.776, -3.776, 0.0], [-1.888, -1.888, -18.407]], "fractional_positions": {"Sr": "0.2141 0.5000 0.4282; 0.1083 0.5000 0.2167; 0.0000 0.5000 0.0000; 0.7141 0.0000 0.4282; 0.2859 0.0000 0.5718; 0.6083 0.0000 0.2167; 0.3917 0.0000 0.7833; 0.5000 0.0000 0.0000; 0.7859 0.5000 0.5718; 0.8917 0.5000 0.7833", "Ti": "0.3365 0.5000 0.6730; 0.4456 0.5000 0.8913; 0.1635 0.0000 0.3270; 0.8365 0.0000 0.6730; 0.0544 0.0000 0.1087; 0.9456 0.0000 0.8913; 0.6635 0.5000 0.3270; 0.5544 0.5000 0.1087", "O": "0.1161 0.2211 0.6744; 0.0583 0.7211 0.6744; 0.1579 0.2878 0.8914; 0.2335 0.7878 0.8914; 0.2823 0.5000 0.5647; 0.3915 0.5000 0.7830; 0.3839 0.2789 0.3256; 0.6161 0.2789 0.6744; 0.3421 0.2122 0.1086; 0.6579 0.2122 0.8914; 0.2177 0.0000 0.4353; 0.7823 0.0000 0.5647; 0.1085 0.0000 0.2170; 0.8915 0.0000 0.7830; 0.0000 0.0000 0.0000; 0.4417 0.7789 0.3256; 0.5583 0.7789 0.6744; 0.2665 0.7122 0.1086; 0.7335 0.7122 0.8914; 0.9417 0.7211 0.3256; 0.8839 0.2211 0.3256; 0.7665 0.7878 0.1086; 0.8421 0.2878 0.1086; 0.7177 0.5000 0.4353; 0.6085 0.5000 0.2170; 0.5000 0.5000 0.0000"}}, "run_times": ["a search with the learned potential PET-MAD, 2 runs (44 atoms): 258 to 276 s each on 16 vCPUs (AMD EPYC).", "PBEsol relaxation in VASP, 9 runs (44 atoms): 593 to 1,563 s each on 32 vCPUs (AMD EPYC, Intel Xeon).", "PBEsol forces on displaced atoms in VASP, 20 runs (44 atoms): 978 to 4,051 s each on 32 vCPUs (AMD EPYC, Intel Xeon).", "r²SCAN+rVV10 relaxation in VASP, 2 runs (44 atoms): 2,324 to 5,275 s each on 32 vCPUs (AMD EPYC).", "PBEsol permittivity and Born charges by perturbation theory in VASP, 3 runs (44 atoms): 4,361 to 7,466 s each on 32 vCPUs (AMD EPYC, Intel Xeon).", "r²SCAN+rVV10 forces on displaced atoms in VASP, 18 runs (44 atoms): 710 to 2,172 s each on 32 vCPUs (AMD EPYC, Intel Xeon).", "r²SCAN+rVV10 relaxation under constant forces in VASP (44 atoms): 4,119 s on 32 vCPUs (AMD EPYC).", "r²SCAN+rVV10 levels on a fine mesh in VASP (44 atoms): 787 s on 32 vCPUs (AMD EPYC).", "PBEsol relaxation under constant forces in VASP (44 atoms): 1,287 s on 32 vCPUs (AMD EPYC).", "PBEsol levels on a fine mesh in VASP, 3 runs (44 atoms): 337 to 496 s each on 32 vCPUs (AMD EPYC, Intel Xeon).", "LDA relaxation in VASP, 3 runs (44 atoms): 873 to 1,251 s each on 32 vCPUs (AMD EPYC, Intel Xeon).", "LDA forces on displaced atoms in VASP, 6 runs (44 atoms): 784 to 2,112 s each on 32 vCPUs (AMD EPYC, Intel Xeon).", "LDA permittivity and Born charges by perturbation theory in VASP (44 atoms): 3,812 s on 32 vCPUs (AMD EPYC).", "LDA relaxation under constant forces in VASP (44 atoms): 667 s on 32 vCPUs (Intel Xeon).", "LDA levels on a fine mesh in VASP (44 atoms): 263 s on 32 vCPUs (Intel Xeon).", "HSE06 single point in VASP, 2 runs (44 atoms): 2,619 to 4,165 s each on 32 vCPUs (AMD EPYC, Intel Xeon).", "dielectric-dependent hybrid single point in VASP (44 atoms): 2,221 s on 32 vCPUs (AMD EPYC)."]}